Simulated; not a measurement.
{"formula": "SrRu3Sn6", "space_group": "Cmcm", "property": "relaxed structure and formation energy", "method": {"name": "r²SCAN", "program": "dft", "known_error": "On alloys and other crystals with few anions or none in our tests, it missed measured formation enthalpies by 0.05 eV per atom and volumes by 1.5% on average. Its competing phases and elements may have used any of our builds. Put on one zero, their energies agreed within 0.13 meV per atom in nine of ten, but about one magnetic run in fifty ended in another state."}, "notes": ["A learned potential took the relaxation's first steps, and DFT finished it. No distortion of lower symmetry was looked for, except any that an order of spins or orbitals brings, so the crystal may be unstable against one.", "The values with spin–orbit coupling rest on a further run, with no atom moved. All the others leave it out.", "The hull is built from a list of measured and predicted phases of these elements, in the same method. Most of those were relaxed by a learned potential and then loosely by DFT, which in a few left the potential's cell as it was.", "In our tests the cohesive energies of 22 transition metals missed by 0.4 eV per atom on average, and a compound carries its elements' errors in proportion.", "The states at the Fermi level are averaged over about 0.1 eV.", "A label such as Ru1 counts that element's sites, in the structure's order.", "The formation energy is relative to fcc Sr (ferromagnetic in r²SCAN, unlike the real metal; the moments lower that metal by about 8 meV per Sr atom), hcp Ru and grey Sn.", "Our list of phases has no other structure of this formula, so none was compared.", "r²SCAN puts grey tin, the reference for Sn, about 0.1 eV per atom too far below white tin, the metal (against the real difference in Mehl et al., arXiv:2010.07168). So a metal's formation energy can be about 0.1 eV too high for each Sn atom, as our fit to measured intermetallics also finds, with a wide scatter. That changes its energy above the hull only where elemental Sn is a competing phase."], "structure": {"cell": {"a": 8.077, "b": 26.203, "c": 4.413}, "sites": [["Sr", "4c", 0, 0.0913, 0.25], ["Ru", "4c", 0, 0.537, 0.25], ["Ru", "8g", 0.1887, 0.716, 0.25], ["Sn", "4c", 0, 0.2519, 0.25], ["Sn", "4c", 0, 0.6346, 0.25], ["Sn", "8g", 0.1885, 0.8246, 0.25], ["Sn", "8g", 0.197, 0.4523, 0.25]], "relaxed_in": "r²SCAN", "before_relaxation": {"source": "a guess, made by putting other elements into another crystal's structure, and relaxing or resizing it with learned potentials", "space_group": "Cmcm", "cell": {"a": 8.08, "b": 26.179, "c": 4.402}, "sites": [["Sr", "4c", 0, 0.091, 0.25], ["Ru", "4c", 0, 0.5367, 0.25], ["Ru", "8g", 0.19, 0.716, 0.25], ["Sn", "4c", 0, 0.2517, 0.25], ["Sn", "4c", 0, 0.6348, 0.25], ["Sn", "8g", 0.1882, 0.825, 0.25], ["Sn", "8g", 0.1981, 0.4522, 0.25]]}}, "values": {"formation_energy_eV_per_atom": -0.281, "energy_above_hull_meV_per_atom": 4, "cohesive_energy_eV_per_atom": 4.31, "band_gap_eV": 0.0, "states_at_fermi_level_per_eV_per_atom": 0.42, "unenhanced_sommerfeld_coefficient_mJ_per_K2_per_mol_of_atoms": 1.0, "density_g_per_cm3": 7.85, "volume_Å3_per_atom": 23.35, "magnetic_order": "none", "formation_energy_with_spin_orbit_eV_per_atom": -0.279, "band_gap_with_spin_orbit_eV": 0.0, "states_at_fermi_level_with_spin_orbit_per_eV_per_atom": 0.43, "dimensions_of_bonding": 3, "is_polar": false, "nearest_neighbours_Å": {"Ru–Sn": 2.56, "Sr–Sn": 3.47}, "neighbours": {"Sr": "8 Sn (4 at 3.47 and 4 at 3.49 Å)", "Ru1": "7 Sn (1 at 2.56 and 6 at 2.73 Å) and 2 Ru at 2.94 Å", "Ru2": "7 Sn at 2.62 to 2.85 Å and 3 Ru (2 at 3.01 and 1 at 3.05 Å)", "Sn1": "6 Ru (2 at 2.68 and 4 at 2.81 Å) and 6 Sn (2 at 3.16 and 4 at 3.35 Å)", "Sn2": "3 Ru (1 at 2.56 and 2 at 2.62 Å) and 8 Sn (4 at 3.51 and 4 at 3.55 Å)", "Sn3": "3 Ru (2 at 2.64 and 1 at 2.85 Å), 7 Sn at 3.05 to 3.51 Å and 2 Sr at 3.47 Å", "Sn4": "3 Ru at 2.73 Å, 6 Sn at 3.18 to 3.55 Å and 2 Sr at 3.49 Å"}, "lowest_mixture_of_other_formulas": [{"formula": "SrRu4Sn6", "space_group": "I-42m", "share_of_atoms": 0.619, "formation_energy_eV_per_atom": -0.266, "structure_is_from": "OQMD"}, {"formula": "Ru3Sn7", "space_group": "Im-3m", "share_of_atoms": 0.25, "formation_energy_eV_per_atom": -0.166, "structure_is_from": "the Materials Project"}, {"formula": "SrSn2", "space_group": "P6_3mc", "share_of_atoms": 0.131, "formation_energy_eV_per_atom": -0.604, "structure_is_by_analogy": true}], "energy_above_that_mixture_meV_per_atom": 4}, "notes_on_the_results": {"notes": ["The relaxed crystal is itself among the listed phases, one built by analogy with a form of BaRu₃Sn₆.", "No lower state came from starting with parallel or opposed spins. The first, coarse run had moments, which died in the relaxation."]}, "run_times": {"relaxation_and_ground_state": ["The learned potential PET-MAD, first guess at the structure, which DFT may not use (20 atoms): 11 s on 4 vCPUs (AMD EPYC).", "r²SCAN single point, 3 runs (20 atoms): from 13 s (80 k-points, light settings) to 41 s (18 k-points, spin-polarised) on 4 vCPUs, summing to 67 s.", "r²SCAN single point, 9 runs: from 9 s (20 atoms, 80 k-points, spin-polarised, light settings) to 71 s (40 atoms, 40 k-points, spin-polarised, light settings) on 16 vCPUs, summing to 4.7 min.", "r²SCAN relaxation, 2 runs (20 atoms, 96 k-points, spin-polarised, 5 steps): 77 to 95 s each on 16 vCPUs (Intel Xeon).", "r²SCAN single point with band energies (20 atoms, 112 k-points, bands at 112 k-points): 39 s on 16 vCPUs (AMD EPYC).", "r²SCAN single point with density of states (20 atoms, 56 k-points, 448-point k-mesh for the density of states): 41 s on 16 vCPUs (Intel Xeon).", "r²SCAN+SOC single point with density of states (20 atoms, 56 k-points, 448-point k-mesh for the density of states): 68 s on 16 vCPUs (Intel Xeon).", "Together these used 2.8 vCPU-hours."]}}